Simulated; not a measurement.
{"formula": "Si3PH9", "space_group": "P2_1/c", "property": "band gap under pressure", "method": {"name": "r²SCAN+rVV10, from cells of slightly less and more volume with the shape and atoms relaxed, at 0 K", "program": "dft", "known_error": "In our tests of r²SCAN on nine mostly stiff crystals without moments, the gap's dE/d ln V was on average 1.0 eV from the measured one and its dE/dP 7 meV per GPa, though a soft crystal's error per GPa can be many times that."}, "notes": ["Its molecules, chains or layers are only weakly bound to one another, so the modulus, and any slope per GPa, is rough.", "The remaining notes are on the crystal's structure and ground state.", "In a crystal of molecules, the gap in r²SCAN+rVV10 was typically 35 to 45% narrower than by G₀W₀ in our tests."], "caution": "Some of these results are doubtful; see the notes after them.", "structure": {"cell": {"a": 5.958, "b": 12.574, "c": 9.425, "beta": 93.57}, "sites": [["Si", "4e", 0.1026, 0.1142, 0.3361], ["Si", "4e", 0.2934, 0.7189, 0.3808], ["Si", "4e", 0.3038, 0.0437, 0.8014], ["P", "4e", 0.2761, 0.6131, 0.1874], ["H", "4e", 0.143, 0.0529, 0.9154], ["H", "4e", 0.1543, 0.6768, 0.4937], ["H", "4e", 0.1746, 0.2138, 0.4098], ["H", "4e", 0.1823, 0.0207, 0.4215], ["H", "4e", 0.1999, 0.11, 0.1947], ["H", "4e", 0.2067, 0.6752, 0.8335], ["H", "4e", 0.2567, 0.1294, 0.6953], ["H", "4e", 0.4631, 0.556, 0.6352], ["H", "4e", 0.469, 0.2275, 0.0642]], "relaxed_in": "r²SCAN+rVV10", "starting_structure": "a calculated one from the Materials Project"}, "values": {"gap_slope_with_pressure_meV_per_GPa": -349, "gap_slope_with_log_volume_eV": 2.33, "least_direct_gap_slope_with_log_volume_eV": 0.23, "hydrostatic_bulk_modulus_GPa": 6.7}, "ground_state": {"method": "r²SCAN+rVV10", "program": "dft", "energy_above_hull_meV_per_atom": 8, "band_gap_eV": 4.4, "magnetic_order": "none"}, "notes_on_the_results": {"notes": ["With 2% less and more volume (steps of 0.02 in ln V), and the shape and atoms relaxed, the pressure changes by +0.15 and −0.12 GPa, which is a bulk modulus of 6.7 GPa. Each 1% of volume changes a by 0.33%, b by 0.25% and c by 0.43%, and the angles too.", "The r²SCAN+rVV10 gap changes by −48 meV when squeezed and by +45 meV when stretched, so dE/d ln V is 2.33 eV and dE/dP is −349.4 meV per GPa.", "The least direct gap changes by −5 meV when squeezed and by +4 meV when stretched, so its dE/d ln V is 0.23 eV and its dE/dP is −35.0 meV per GPa.", "A slope of under 1 eV in the volume is within the method's error, so even its sign is unsure."]}, "run_times": {"this_property": ["r²SCAN+rVV10 relaxation in a fixed cell, 9 runs (52 atoms, 60 k-points): from 13 s (1 step) to 44 s (6 steps) on 16 vCPUs, summing to 3.5 min.", "r²SCAN+rVV10 single point with band energies, 3 runs (52 atoms, 20 k-points, bands at 35 k-points): 10 to 13 s each on 16 vCPUs (AMD EPYC), summing to 33 s.", "Together these used 66 vCPU-minutes."]}}